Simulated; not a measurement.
{"step": "Si–Si + H₂S → Si–SH + H–Si", "site": "a vacancy of O", "place": "0.3 Å into the amorphous Si₄O₅N₂ from interface 1, Si(001) under Si₄O₅N₂", "stack": "Si₄O₅N₂ on Si(001)", "series": ["the reactions of one O vacancy (at O224, a vacancy of O) in a stack of Si₄O₅N₂ on Si(001), by the reagent"], "model": "The clean cell has 236 atoms and is 11.5 × 11.5 Å in the plane. It repeats 18 Å of Si and 11 Å of amorphous Si₄O₅N₂, with no vacuum. In the plane the Si has r²SCAN's lattice constant (a = 5.444 Å). The film is one small, fully bonded network of about 2.4 g/cm³, which stands in for the glass. The channel's atoms with one, two and three bonds to O or N number 4, 4 and 1 at interface 1, and 4, 5 and 3 at interface 2. The cell is one of 48 networks that were annealed by switching bonds under a model of springs, with six H atoms on chosen sorts of site. The learned potential PET-MAD relaxed the lowest, and r²SCAN chose among eight for a low energy, a clean gap, a small field in the channel and a usual density. The cell was aged until 47 anneals and pushes with PET-MAD proposed nothing that r²SCAN put 0.01 eV lower. r²SCAN then relaxed its atoms and its period. A real interface has many local structures, and this is only one.", "method": "Plane-wave PAW DFT in our DFT code, with waves that fade out about a cutoff of 510 eV and end at 561, the one k-point (¼, ¼, ¼) and 0.01 eV of Gaussian smearing. A model of springs sketched routes for this step, with its possible partners and the sides from which they meet. A learned potential followed those, and proposed 4 routes. The meta-GGA r²SCAN took a single point at each one's top, and relaxed the ends of the lowest 3, with all atoms free in a fixed lattice. It ran a climbing-image nudged elastic band of five inner images on 3 of them, and the one with about the lowest top is given, with a preference for the named bonds and for low ends. The screened hybrid HSE06 then relaxed that route's ends and band again. The values in the double range-separated hybrid HISS are single points on HSE06's structures. The values in r²SCAN+rVV10 and the GGA RPBE are single points on r²SCAN's structures. The periodic images of each stage's fitted dipole are removed by this study's own model of layered dielectrics. Every functional's start, top and end were solved with a search for lower electronic states. This is one step at one site of one model, and another mechanism can be lower. The energies have no vibrations, tunnelling or temperature.", "known_errors": "Against 10 measured activation energies of H₂'s reaction with dangling bonds and of the H's loss, with zero-point terms, HSE06 was 0.35 eV off on average (16% of their size). That missed our marks, but beat predicting no change between like cases. The others' mean misses were: HISS 0.36 eV (17%), r²SCAN 0.39 eV (18%). At the Si and Ge of a channel, its barriers counted from H₂ in the gas were on average 0.33 eV too low (21%), and its energies to free an H atom 0.48 eV too high (18%). Some of the measured barriers count from H₂ dissolved in the oxide, which could move that first error by 0.1 eV (6%) either way. Those are all in Si, SiGe, SiC or SiO₂, and no other material's, passivant's or step's energy was checked. In 162 cases drawn at random, a wider search from another seed found a top over 0.1 eV lower in r²SCAN for 11, by up to 1.05 eV (65% of its barrier). In 124 cases, VASP's r²SCAN barrier on the same structures differed by 0.01 eV on average (0.9%). A site alone was relaxed once from the clean stack's structure, with no search for lower forms. ", "conventions": "The reaction energy is the end's less the start's. Each is this route's own local minimum, with the reactants or the products side by side, and their lowest form can lie well under it. Atoms keep their numbers in the clean stack, but for added ones and the site's own H, which follow those, and z runs across the layers. Each near atom is given in one periodic image, so a bond may cross the cell's edge. An IAO charge is an atom's charge in our DFT code's intrinsic atomic orbitals.", "bonds_in_HSE06": {"broken": ["Si110–Si169", "S237–H239"], "formed": ["Si110–H239", "Si169–S237"]}, "barrier_eV": {"HSE06": 2.25, "HISS": 2.43, "r²SCAN": 2.17, "r²SCAN+rVV10": 2.16, "RPBE": 2.27}, "reverse_barrier_eV": {"HSE06": 2.32, "HISS": 2.69, "r²SCAN": 2.22, "r²SCAN+rVV10": 2.19, "RPBE": 1.83}, "reaction_energy_eV": {"HSE06": -0.07, "HISS": -0.26, "r²SCAN": -0.05, "r²SCAN+rVV10": -0.03, "RPBE": 0.43}, "eV over the neutral site alone and H₂S in the gas": {"start": {"HSE06": 0.16, "HISS": 0.09, "r²SCAN": -0.06, "r²SCAN+rVV10": -0.4, "RPBE": 0.58}, "top": {"HSE06": 2.41, "HISS": 2.52, "r²SCAN": 2.1, "r²SCAN+rVV10": 1.77, "RPBE": 2.85}, "end": {"HSE06": 0.09, "HISS": -0.17, "r²SCAN": -0.12, "r²SCAN+rVV10": -0.42, "RPBE": 1.02}}, "agreement_of_the_functionals": {"spread_of_the_barrier": "0.27 eV, or 12% of HSE06's barrier", "all_give_the_reaction_energy_one_sign": false}, "paths": {"HSE06": {"distance_along_it_angstrom": [0.0, 2.36, 4.5, 7.59, 9.96, 12.31, 15.07], "uncorrected_energy_eV": [0.0, 0.09, 0.13, 0.48, 2.25, 0.42, -0.07], "lengths_angstrom": {"Si110–Si169": [2.52, 2.52, 2.52, 2.52, 2.88, 3.71, 3.94], "Si110–H239": [6.26, 4.94, 5.32, 3.28, 1.84, 1.48, 1.47], "Si169–S237": [5.06, 4.93, 4.9, 3.69, 2.28, 2.11, 2.07], "S237–H239": [1.34, 1.34, 1.34, 1.34, 1.74, 3.76, 4.4]}}, "r²SCAN": {"distance_along_it_angstrom": [0.0, 2.02, 4.11, 6.25, 9.43, 12.56, 14.46], "uncorrected_energy_eV": [0.0, 0.09, 0.13, 0.28, 2.17, 0.2, -0.05], "lengths_angstrom": {"Si110–Si169": [2.51, 2.51, 2.52, 2.51, 2.85, 3.77, 3.91], "Si110–H239": [6.27, 5.22, 5.19, 4.03, 1.82, 1.47, 1.47], "Si169–S237": [5.09, 5.04, 4.81, 4.0, 2.3, 2.09, 2.07], "S237–H239": [1.34, 1.34, 1.34, 1.35, 1.76, 3.97, 4.4]}}}, "hydrogen's_vibrations_in_r²SCAN": {"moving_atoms_with_all_others_held": ["H239"], "harmonic_modes_per_cm": {"start": [341, 900, 2627], "top": ["776i", 972, 1125], "end": [525, 622, 2283]}, "zero_point_energy_to_add_eV": {"barrier": {"H": -0.11, "D": -0.078}, "reverse_barrier": {"H": -0.083, "D": -0.058}, "reaction_energy": {"H": -0.027, "D": -0.019}}}, "rates": {"about": "Estimates as (kT/h) exp(−barrier/kT), with any zero-point term above, and with no entropy or tunnelling. They are for atoms that already lie as at that end, so the supply of a reactant isn't in them. A barrier under 0.15 eV has none, nor has a path with no top between its ends, or an end that is held or that lies over a dip. The isotope ratio is from the harmonic partition functions of the modes above. An error of 0.1 eV is a factor of 18 at 125 °C, and of 6 at 400 °C.", "forward at 125 °C": {"log10_per_second": {"HSE06": -14.2, "HISS": -16.4, "r²SCAN": -13.2, "r²SCAN+rVV10": -13.0, "RPBE": -14.4}, "spread_in_decades": 3.4, "rate_over_that_with_D_for_every_moving_H": 3.0}, "forward at 400 °C": {"log10_per_second": {"HSE06": -2.9, "HISS": -4.2, "r²SCAN": -2.3, "r²SCAN+rVV10": -2.2, "RPBE": -3.0}, "spread_in_decades": 2.0, "rate_over_that_with_D_for_every_moving_H": 2.1}, "reverse at 125 °C": {"log10_per_second": {"HSE06": -15.4, "HISS": -20.1, "r²SCAN": -14.1, "r²SCAN+rVV10": -13.8, "RPBE": -9.2}, "spread_in_decades": 10.9, "rate_over_that_with_D_for_every_moving_H": 2.4}, "reverse at 400 °C": {"log10_per_second": {"HSE06": -3.6, "HISS": -6.4, "r²SCAN": -2.9, "r²SCAN+rVV10": -2.6, "RPBE": 0.1}, "spread_in_decades": 6.5, "rate_over_that_with_D_for_every_moving_H": 1.8}}, "electrons_in_HSE06": {"gap of Si, eV": 1.13, "start": {"iao_charges": {"S237": -0.24, "H238": 0.13, "H239": 0.13, "Si169": 1.37, "Si110": -0.11}, "localised orbitals over the valence edge of Si": [{"eV": -1.96, "spin": "both", "filling": 1.0, "largest_shares": {"S237": 0.27}}, {"eV": -1.95, "spin": "both", "filling": 1.0, "largest_shares": {"S237": 0.36}}]}, "top": {"iao_charges": {"S237": -0.15, "H238": 0.11, "H239": 0.07, "Si169": 1.38, "Si110": -0.12}}, "end": {"iao_charges": {"S237": -0.28, "H238": 0.11, "H239": -0.09, "Si169": 1.48, "Si110": 0.09}}}, "ends_in_HSE06": {"start": [{"atom": "S237", "bonds_angstrom": {"H238": 1.337, "H239": 1.339}, "bond_angles_degrees": [93.8]}, {"atom": "H238", "bonds_angstrom": {"S237": 1.337}}, {"atom": "H239", "bonds_angstrom": {"S237": 1.339}}, {"atom": "Si169", "bonds_angstrom": {"O223": 1.656, "O206": 1.686, "N129": 1.821, "Si110": 2.516}, "bond_angles_degrees": [97.6, 98.1, 100.2, 113.7, 116.6, 130.4]}, {"atom": "Si110", "bonds_angstrom": {"Si101": 2.378, "Si102": 2.41, "Si169": 2.516, "Si109": 2.57}, "bond_angles_degrees": [98.7, 101.1, 103.8, 109.2, 120.1, 121.2]}], "end": [{"atom": "S237", "bonds_angstrom": {"H238": 1.335, "Si169": 2.07}, "bond_angles_degrees": [89.9]}, {"atom": "H238", "bonds_angstrom": {"S237": 1.335}}, {"atom": "H239", "bonds_angstrom": {"Si110": 1.47}}, {"atom": "Si169", "bonds_angstrom": {"O223": 1.659, "O206": 1.677, "N129": 1.773, "S237": 2.07}, "bond_angles_degrees": [100.8, 101.4, 102.1, 110.2, 118.7, 122.2]}, {"atom": "Si110", "bonds_angstrom": {"H239": 1.47, "Si101": 2.344, "Si102": 2.362, "Si109": 2.432}, "bond_angles_degrees": [106.6, 107.4, 109.8, 109.8, 110.5, 112.5]}]}, "near_atoms_in_HSE06_angstrom": {"start": {"H239": [2.35, -0.8, 3.61], "S237": [1.72, -1.94, 3.28], "Si110": [-0.93, 0.27, -1.61], "Si169": [-0.85, 1.49, 0.58], "H238": [1.88, -1.76, 1.97], "O223": [0.77, 1.86, 0.58], "O206": [-1.34, 0.26, 1.63], "Si109": [-0.94, -2.3, -1.71], "Si102": [1.05, 0.77, -2.88], "Si176": [-2.24, -1.12, 1.92], "O231": [-3.16, -1.44, 0.62], "N129": [-1.48, 3.13, 1.05], "Si160": [1.77, 3.14, 0.66], "H150": [3.51, 0.17, 2.13], "Si101": [-2.7, 0.69, -3.14], "O215": [2.76, 2.9, 1.92], "O205": [3.36, -2.8, -0.49], "N131": [-4.39, 0.85, -0.39], "N132": [0.8, -4.3, 1.72], "Si118": [-0.81, 4.69, 0.46], "O203": [-3.8, 2.22, 1.93], "Si171": [-2.67, 3.35, 2.28], "O190": [3.01, 0.75, 4.57], "H144": [-1.09, -1.54, 4.8], "O212": [-1.97, 3.55, 3.75], "O194": [0.6, 1.35, 5.54], "N143": [-1.78, -1.25, 5.48], "Si170": [2.08, 0.8, 5.9], "O204": [-3.44, 1.03, 5.18], "Si161": [4.61, 1.1, 4.5], "O196": [5.44, -0.06, 3.75], "O186": [1.31, -4.76, 4.82], "O217": [1.99, -0.7, 6.55], "Si155": [-1.6, 4.1, 5.27], "Si166": [-0.44, 1.74, 6.74], "N138": [-1.75, 2.71, 6.26], "H146": [4.42, -2.34, 5.49]}, "top, those over 0.1 Å from the start": {"H239": [0.0, 0.0, 0.0], "S237": [1.02, 0.02, 1.42], "Si110": [-0.81, 0.12, -1.64], "Si169": [-0.63, 1.5, 0.88], "H238": [0.34, -0.95, 2.06], "O223": [0.7, 2.24, 0.11], "O206": [-1.69, 0.4, 1.68], "Si176": [-2.36, -1.09, 1.96], "N129": [-1.34, 3.13, 1.25], "Si160": [1.83, 3.32, 0.52], "O215": [2.7, 2.91, 1.83], "O205": [3.48, -2.69, -0.46], "N132": [0.83, -4.17, 1.79], "O190": [2.92, 0.65, 4.57], "H144": [-1.49, -2.06, 4.93], "O212": [-2.04, 3.57, 3.84], "Si161": [4.5, 1.05, 4.49]}, "end, those over 0.1 Å from the start": {"H239": [-1.09, 0.56, -0.64], "S237": [0.44, 1.85, 3.27], "Si110": [-0.89, -0.02, -1.98], "Si169": [-0.58, 1.84, 1.47], "H238": [-0.66, 1.4, 3.89], "O223": [0.64, 2.07, 0.38], "O206": [-1.43, 0.4, 1.58], "Si109": [-0.91, -2.44, -1.85], "Si102": [1.12, 0.72, -2.99], "Si176": [-2.24, -1.02, 1.91], "N129": [-1.49, 3.35, 1.28], "Si160": [1.76, 3.26, 0.54], "Si101": [-2.74, 0.63, -3.27], "O215": [2.72, 2.94, 1.8], "N132": [0.84, -4.19, 1.73], "Si118": [-0.82, 4.81, 0.52], "O203": [-3.86, 2.37, 1.95], "Si171": [-2.8, 3.55, 2.38], "O190": [2.98, 0.62, 4.65], "H144": [-1.29, -1.86, 4.9], "O212": [-2.22, 3.69, 3.9], "O194": [0.61, 1.28, 5.76], "Si170": [2.1, 0.73, 6.0], "O217": [1.99, -0.75, 6.66], "Si155": [-1.63, 4.16, 5.37], "Si166": [-0.45, 1.76, 6.88]}}, "other_routes_in_r²SCAN": ["Its top lies 0.07 eV over the given one's.", "Its top lies 0.09 eV over the given one's."], "run_times": ["r²SCAN relaxation in our DFT code (236 atoms): 60 s on 16 vCPUs (AMD EPYC).", "r²SCAN single point with a search for lower states in our DFT code, 5 runs (235 to 238 atoms): 89 to 119 s each on 16 vCPUs (AMD EPYC).", "sketches of the reaction's routes from a model of springs: 5 s on 2 vCPUs (AMD EPYC).", "searches for saddles and their ends with a learned potential, and not DFT (238 atoms): 83 s on one shared H100.", "r²SCAN single point in our DFT code, 4 runs (238 atoms): 34 to 131 s each on 16 vCPUs (AMD EPYC, Intel Xeon).", "r²SCAN relaxation of a reaction's end in our DFT code, 7 runs (235 to 238 atoms): 77 to 942 s each on 16 vCPUs (AMD EPYC, Intel Xeon).", "r²SCAN elastic band in our DFT code, 3 runs (238 atoms): 1,378 to 3,065 s each on 16 vCPUs (AMD EPYC 9755, Intel Xeon).", "HSE06 relaxation in our DFT code (236 atoms): 245 s on 16 vCPUs (AMD EPYC).", "HSE06 single point with a search for lower states in our DFT code, 2 runs (235 to 236 atoms): 26 to 29 s each on one H200.", "HSE06 relaxation of a reaction's end in our DFT code, 2 runs (238 atoms): 281 to 337 s each on 16 vCPUs (AMD EPYC, Intel Xeon).", "HSE06 elastic band in our DFT code (238 atoms): 3,477 s on 32 vCPUs (AMD EPYC 9755).", "HSE06 single point with a search for lower states in our DFT code, 3 runs (238 atoms): 793 to 1,558 s each on 32 vCPUs (AMD EPYC, Intel Xeon).", "HSE06 relaxation of a reaction's end in our DFT code (235 atoms): 12 s on one H200.", "HISS single point with a search for lower states in our DFT code, 3 runs (238 atoms): 575 to 659 s each on 32 vCPUs (AMD EPYC).", "HISS single point with a search for lower states in our DFT code, 2 runs (235 to 236 atoms): 48 to 53 s each on one H200.", "RPBE single point with a search for lower states in our DFT code, 5 runs (235 to 238 atoms): 75 to 127 s each on 16 vCPUs (AMD EPYC, Intel Xeon).", "r²SCAN+rVV10 single point with a search for lower states in our DFT code, 5 runs (235 to 238 atoms): 73 to 316 s each on 16 vCPUs (AMD EPYC, Intel Xeon, Intel Xeon 6975P-C).", "r²SCAN displacements of hydrogen in our DFT code, 3 runs (238 atoms): 176 to 273 s each on 16 vCPUs (Intel Xeon, Intel Xeon 6975P-C)."]}